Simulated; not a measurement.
{"formula": "FrGd2CuS4", "space_group": "Cmcm", "property": "relaxed structure and formation energy", "method": {"name": "r²SCAN+rVV10", "program": "dft", "known_error": "On compounds with a large volume per atom in our tests, it missed measured formation enthalpies by 0.06 eV per atom and volumes by 1.7% on average."}, "notes": ["DFT took every step of the relaxation. No distortion of lower symmetry was looked for, except any that an order of spins or orbitals brings, so the crystal may be unstable against one.", "The values with spin–orbit coupling rest on a further run, with no atom moved and the spins started along c. All the others leave it out.", "The hull is built from a list of measured and predicted phases of these elements, in the same method. Most of those were relaxed by a learned potential and then loosely by DFT, which in a few left the potential's cell as it was.", "A label such as S1 counts that element's sites, in the structure's order.", "Our list of phases has no other structure of this formula, so none was compared.", "Nearly all the compounds of Fr from which the hull is built are copies of like elements' compounds, so a missing competing phase is likelier than usual.", "Francium has no stable isotope, so this crystal is radioactive.", "The gap in r²SCAN+rVV10 is typically 20 to 30% too narrow, by our tests.", "r²SCAN+rVV10 can choose the wrong magnetic order, or give one to a crystal that really has none."], "structure": {"cell": {"a": 4.027, "b": 14.223, "c": 13.885}, "sites": [["Fr", "4c", 0, 0.1037, 0.25], ["Gd", "8f", 0, 0.3658, 0.0599], ["Cu", "4c", 0, 0.8296, 0.25], ["S", "4a", 0, 0, 0], ["S", "4c", 0, 0.413, 0.25], ["S", "8f", 0, 0.2553, 0.6062]], "relaxed_in": "r²SCAN+rVV10", "before_relaxation": {"source": "a guess, made by putting other elements into another crystal's structure, with its cell estimated from like compounds, by learned potentials and a fit to DFT's volumes", "space_group": "Cmcm", "cell": {"a": 4.058, "b": 14.249, "c": 13.99}, "sites": [["Fr", "4c", 0, 0.1064, 0.25], ["Gd", "8f", 0, 0.366, 0.0603], ["Cu", "4c", 0, 0.8326, 0.25], ["S", "4a", 0, 0, 0], ["S", "4c", 0, 0.4158, 0.25], ["S", "8f", 0, 0.2553, 0.6071]]}}, "values": {"formation_energy_eV_per_atom": -1.868, "energy_above_hull_meV_per_atom": 0, "band_gap_eV": 1.15, "gap_is_direct": false, "least_direct_gap_eV": 1.17, "density_g_per_cm3": 6.09, "volume_Å3_per_atom": 24.85, "magnetic_order": "antiferromagnetic", "kind_of_order_is_decided_in_this_method": true, "net_moment_μB_per_formula_unit": 0.0, "formation_energy_with_spin_orbit_eV_per_atom": -1.868, "band_gap_with_spin_orbit_eV": 1.14, "dimensions_of_bonding": 3, "is_polar": false, "nearest_neighbours_Å": {"Cu–S": 2.33, "Gd–S": 2.72, "Fr–S": 3.38}, "neighbours": {"Fr": "8 S (2 at 3.38, 4 at 3.47 and 2 at 3.77 Å) [1 more S at 4.40 Å]", "Gd": "6 S at 2.72 to 2.90 Å and 2 Cu at 3.36 Å [GdS₆ octahedron, angles 81 to 98°]", "Cu": "4 S (2 at 2.33 and 2 at 2.34 Å) and 4 Gd at 3.36 Å [CuS₄ tetrahedron, angles 105 to 119°]", "S1": "4 Gd at 2.90 Å and 2 Fr at 3.77 Å", "S2": "2 Cu at 2.34 Å (119° apart), 2 Gd at 2.72 Å and 2 Fr at 3.38 Å", "S3": "1 Cu at 2.33 Å, 3 Gd (2 at 2.73 and 1 at 2.79 Å) and 2 Fr at 3.47 Å"}, "shortest_distances_of_other_pairs_Å": {"Fr–Cu": 3.79}, "lowest_mixture_of_other_formulas": [{"formula": "FrGdS2", "space_group": "P6_3/mmc", "share_of_atoms": 0.5, "formation_energy_eV_per_atom": -2.09, "structure_is_by_analogy": true}, {"formula": "GdCuS2", "space_group": "P2_1/c", "share_of_atoms": 0.5, "formation_energy_eV_per_atom": -1.614, "structure_is_from": "the Materials Project"}], "energy_above_that_mixture_meV_per_atom": -16}, "notes_on_the_results": {"notes": ["Through its 6 S, Gd shares edges with 5 Gd and 2 Cu, and corners with 3 Gd (Gd–S–Gd 152 to 180°) and 1 Cu. Through its 4 S, Cu shares edges with 4 Gd, and corners with 2 Gd and 2 Cu (Cu–S–Cu 119°). That count leaves out Fr.", "The formation energy is relative to bcc Fr (a calculated form, as the solid has never been made), ferromagnetic hcp Gd, fcc Cu and orthorhombic S₈.", "The relaxed crystal is itself among the listed phases, one built by analogy with a form of CsGd₂CuS₄.", "The band gap is indirect, from a point near k = (0, 1, 0.33) to the zone-boundary point k = (0, 1, 0). At their nearest, the two edges' k-points lie 0.15 Å⁻¹ apart. The least direct gap lies at the zone-boundary point k = (0, 1, 0). Here k is in the reciprocal axes of the conventional cell."]}, "run_times": {"relaxation_and_ground_state": ["r²SCAN+rVV10 single point, 6 runs (16 atoms, 24 k-points, spin-polarised): from 1.9 min (light settings) to 3.4 min on 4 vCPUs (Intel Xeon), summing to 16 min.", "r²SCAN+rVV10 single point, 11 runs (spin-polarised): from 31 s (32 atoms, 12 k-points, light settings) to 4.0 min (16 atoms, 96 k-points) on 16 vCPUs (Intel Xeon), summing to 17 min.", "r²SCAN+rVV10 relaxation (16 atoms, 24 k-points, spin-polarised, 7 steps): 3.8 min on 16 vCPUs (Intel Xeon).", "r²SCAN+rVV10 single point with band energies, 3 runs (16 atoms, spin-polarised): from 1.8 min (20 k-points, bands at 12 k-points) to 3.7 min (96 k-points, bands at 60 k-points) on 16 vCPUs (Intel Xeon), summing to 8.4 min.", "r²SCAN+rVV10+SOC single point with band energies (16 atoms, 20 k-points, bands at 12 k-points): 6.0 min on 16 vCPUs (Intel Xeon).", "Together these used 10 vCPU-hours."]}}